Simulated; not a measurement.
{"formula": "Na3Li2ReO6", "space_group": "C2/m", "property": "Bader charges", "method": {"name": "r²SCAN, with Bader's analysis of the density", "program": "our DFT code", "known_error": "In our tests on over 100 crystals, our DFT code's and VASP's mean charges of an element differed by 0.01 e in the median, and by about 0.3 e at most, in perchlorates, where our DFT code's match a calculation with all the electrons."}, "notes": ["A Bader charge is not an oxidation state: in a salt it's usually smaller, and in an alloy it also counts how the atoms share the space.", "Our own script averages the atoms' charges, and gives any maximum of the density on a bond between two like atoms of a non-metal or metalloid to those atoms.", "The values leave out spin–orbit coupling.", "The remaining notes are on the crystal's structure and ground state.", "The gap in r²SCAN is typically 20 to 30% too narrow, by our tests."], "structure": {"cell": {"a": 5.245, "b": 9.073, "c": 5.506, "beta": 108.42}, "sites": [["Na", "2a", 0, 0, 0], ["Na", "4g", 0, 0.3216, 0], ["Li", "4h", 0, 0.1663, 0.5], ["Re", "2d", 0, 0.5, 0.5], ["O", "4i", 0.2744, 0, 0.706], ["O", "8j", 0.2172, 0.3515, 0.705]], "relaxed_in": "r²SCAN", "starting_structure": "a calculated one, made by putting other elements into a structure from the Materials Project or the Crystallography Open Database and relaxing it with the learned potential PET-OMat"}, "values": {"mean_charges_e": {"Na": 0.87, "Li": 0.91, "Re": 3.11, "O": -1.25}, "mean_basin_volumes_Å3": {"Na": 7.5, "Li": 3.0, "Re": 8.6, "O": 14.5}}, "ground_state": {"method": "r²SCAN", "program": "our DFT code", "energy_above_hull_meV_per_atom": 11, "magnetic_order": "none"}, "run_times": {"this_property": ["Our DFT code, r²SCAN single point with Bader charges (12 atoms, 288 k-points): 10 s on 4 vCPUs (AMD EPYC)."]}}